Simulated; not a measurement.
{"formula": "Zr4FeSe", "space_group": "Pnma", "property": "relaxed structure and formation energy", "method": {"name": "r²SCAN", "program": "dft", "known_error": "On magnetic metals in our tests, it missed measured formation enthalpies by 0.08 eV per atom and volumes by 2% on average. Its competing phases and elements may have used any of our builds. Put on one zero, their energies agreed within 0.13 meV per atom in nine of ten, but about one magnetic run in fifty ended in another state."}, "notes": ["A learned potential took the relaxation's first steps, and DFT finished it. No distortion of lower symmetry was looked for, except any that an order of spins or orbitals brings, so the crystal may be unstable against one.", "The hull is built from a list of measured and predicted phases of these elements, in the same method. Most of those were relaxed by a learned potential and then loosely by DFT, which in a few left the potential's cell as it was.", "In our tests the cohesive energies of 22 transition metals missed by 0.4 eV per atom on average, and a compound carries its elements' errors in proportion.", "The states at the Fermi level are averaged over about 0.1 eV.", "A label such as Zr1 counts that element's sites, in the structure's order.", "Our list of phases has no other structure of this formula, so none was compared.", "r²SCAN can give a metal moments that are too large, or that the real one lacks, and can choose the wrong order."], "values": {"formation_energy_eV_per_atom": -0.501, "energy_above_hull_meV_per_atom": 78, "cohesive_energy_eV_per_atom": 5.49, "band_gap_eV": 0.0, "states_at_fermi_level_per_eV_per_atom": 0.74, "unenhanced_sommerfeld_coefficient_mJ_per_K2_per_mol_of_atoms": 1.73, "density_g_per_cm3": 7.07, "volume_Å3_per_atom": 19.55, "magnetic_order": "antiferromagnetic", "kind_of_order_is_decided_in_this_method": true, "net_moment_μB_per_formula_unit": 0.0, "dimensions_of_bonding": 3, "is_polar": false, "nearest_neighbours_Å": {"Zr–Fe": 2.64, "Zr–Se": 2.84}, "neighbours": {"Zr1": "4 Se (2 at 2.85 and 2 at 2.90 Å), 8 Zr at 3.12 to 3.61 Å and 1 Fe at 3.41 Å", "Zr2": "3 Fe at 2.65 Å, 1 Se at 2.84 Å and 10 Zr (7 at 3.05 to 3.21 and 3 at 3.61 to 3.65 Å)", "Zr3": "3 Fe (2 at 2.76 and 1 at 2.97 Å), 2 Se at 3.00 Å and 10 Zr at 3.21 to 3.65 Å", "Zr4": "2 Fe at 2.64 Å, 2 Se at 2.88 and 2.93 Å and 10 Zr at 3.05 to 3.61 Å", "Fe": "9 Zr (8 at 2.64 to 2.97 and 1 at 3.41 Å)", "Se": "9 Zr at 2.84 to 3.00 Å"}, "shortest_distances_of_other_pairs_Å": {"Fe–Fe": 3.61}, "lowest_mixture_of_other_formulas": [{"formula": "Zr2Se", "space_group": "Pnnm", "share_of_atoms": 0.5, "formation_energy_eV_per_atom": -1.058, "structure_is_from": "the Materials Project"}, {"formula": "ZrFe2", "space_group": "Fd-3m", "share_of_atoms": 0.25, "formation_energy_eV_per_atom": -0.199, "structure_is_from": "the Materials Project"}, {"formula": "Zr", "share_of_atoms": 0.25}], "energy_above_that_mixture_meV_per_atom": 78}, "structure": {"cell": {"a": 7.518, "b": 3.612, "c": 17.277}, "sites": [["Zr", "4c", 0.0095, 0.25, 0.2213], ["Zr", "4c", 0.0186, 0.25, 0.9288], ["Zr", "4c", 0.1299, 0.25, 0.4443], ["Zr", "4c", 0.1557, 0.25, 0.6504], ["Fe", "4c", 0.235, 0.25, 0.05], ["Se", "4c", 0.2825, 0.25, 0.8111]], "relaxed_in": "r²SCAN", "before_relaxation": {"source": "a calculated one from the Alexandria database", "space_group": "Pnma", "cell": {"a": 7.531, "b": 3.616, "c": 17.202}, "sites": [["Zr", "4c", 0.0139, 0.25, 0.2212], ["Zr", "4c", 0.0174, 0.25, 0.929], ["Zr", "4c", 0.134, 0.25, 0.4479], ["Zr", "4c", 0.1518, 0.25, 0.6477], ["Fe", "4c", 0.2314, 0.25, 0.0491], ["Se", "4c", 0.2783, 0.25, 0.8102]]}}, "notes_on_the_results": {"notes": ["Through its 4 Se, Zr1 shares edges with 8 Zr, and corners with 16 Zr (Zr–Se–Zr 67 to 141°). Through its 1 Se, Zr2 shares corners with 8 Zr (Zr–Se–Zr 67 to 141°). Through their 2 Se, Zr3 and Zr4 each share edges with 2 Zr, and corners with 12 Zr (Zr–Se–Zr 67 to 143°). That count leaves out Fe.", "The formation energy is relative to ω-Zr (lower in r²SCAN than its usual form), ferromagnetic bcc Fe and trigonal Se."]}, "run_times": {"relaxation_and_ground_state": ["The learned potential PET-OMat, first guess at the structure, which DFT may not use (24 atoms): 12 s on 4 vCPUs (AMD EPYC).", "r²SCAN single point (24 atoms, 20 k-points, spin-polarised): 57 s on 4 vCPUs (Intel Xeon).", "r²SCAN single point, 22 runs: from 20 s (24 atoms, 108 k-points, spin-polarised, light settings) to 6.4 min (48 atoms, 56 k-points, spin-polarised, light settings) on 16 vCPUs, summing to 41 min.", "r²SCAN relaxation, 3 runs (spin-polarised): from 1.9 min (24 atoms, 96 k-points, 7 steps) to 11 min (48 atoms, 48 k-points, 8 steps) on 16 vCPUs (Intel Xeon), summing to 18 min.", "r²SCAN single point, 2 runs (24 atoms, 96 k-points, spin-polarised, light settings): 56 s to 1.7 min each on 16 vCPUs.", "r²SCAN single point with band energies (48 atoms, 126 k-points, bands at 86 k-points, spin-polarised): 12 min on 16 vCPUs (Intel Xeon).", "Together these used 20 vCPU-hours."]}}